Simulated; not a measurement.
{"material": "amorphous Ta₀.₉Be₀.₁O₂.₃₅ on GaN", "family": "amorphous insulators on GaN and silicon carbide", "design": {"channel": "GaN", "host": "Ta", "guest": "Be", "share": 0.1, "nitrogen": 0}, "what": "one cell of amorphous Ta₀.₉Be₀.₁O₂.₃₅", "formula": "Be3Ta26O68", "method": "Quenched from the melt with the learned potential PET-MAD, which also gave the vibrations, and relaxed with its cell in r²SCAN (our DFT code). The gap with vibrations is from one snapshot, so its difference from the gap at rest is noisy. A gap is at Γ. It passes over one filled level for every 20 anions, and up to as many empty ones that are spread over fewer than ten atoms. The optical permittivity is from r²SCAN in VASP.", "check_against_measurements": {"summary": "Barriers for holes were compared with 18 photoemission values from three groups, mostly of simple oxides on GaN. A change of insulator within one group's values was 0.63 eV off, against 1.03 eV for predicting no change, but among the metal oxides alone it was hardly better than predicting no change. Barriers for electrons failed the same check (1.6 eV off, no better than no change), and oxynitrides, the interface's own dipole and the other properties are unchecked.", "properties": {"barrier for holes": {"bar": "missed, with an error in a change of 0.63 eV, where 0.5 was allowed and predicting no change gives 1.03", "least_change_taken_as_resolved": "0.65 eV"}}, "failed": {"barrier for electrons": "an error in a change of 1.63 eV, against a bar of 0.50 and 1.60 for predicting no change"}}, "known_limit": "Against 12 measured cases on GaN and SiC, ten of this method's conduction edges were within about 0.8 eV, as often high as low. MgO's was about 3 eV too low, and that of an oxide of Al and Ti 1.5 eV too high. So a change in the barrier for electrons between insulators was no better than predicting none.", "caveats": ["By our own rule, a cell is partly crystallised if its cations' strongest Bragg peak is over half a perfect crystal's. Glassy ones have 0.15 to 0.4 of it, and some lie between.", "The hybrid's gaps of these glasses can miss those of real films by about 2 eV either way. Silica's is 9.9 eV against a measured 8.9 (Afanas'ev and Stesmans, 2000), and MgO's barriers on GaN are 2.3 eV for holes and 0.1 for electrons, against a measured 1.2 and 2.8 (Supardan and colleagues, 2019)."], "quench_ps": 14.4, "partly_crystallised": false, "density_g_cm3": 6.997, "optical_permittivity_zz": 4.039, "gap_ev": {"r2scan": 3.719, "hse06": 4.784, "dielectric_dependent_pbe0": 5.529, "dielectric_dependent_pbe0_with_vibrations": 5.163}, "cations": {"Be": {"anions_around": 4.0, "median_bond_angstrom": 1.635}, "Ta": {"anions_around": 5.654, "median_bond_angstrom": 1.958}}, "largest_force_left_ev_angstrom": 0.033, "structure_from_learned_potential": {"lattice_angstrom": [[11.34, 0.0, 0.0], [0.0, 11.34, 0.0], [0.0, 0.0, 11.34]], "sites_fractional": [["O", 0.2925, 0.9606, 0.8444], ["Ta", 0.3968, 0.8925, 0.7269], ["Be", 0.4222, 0.5416, 0.8985], ["Be", 0.0726, 0.0505, 0.875], ["O", 0.3662, 0.7165, 0.7042], ["O", 0.5992, 0.3489, 0.1724], ["O", 0.4704, 0.859, 0.926], ["Ta", 0.7256, 0.8349, 0.6075], ["O", 0.4955, 0.0228, 0.7222], ["Ta", 0.2236, 0.6003, 0.691], ["O", 0.743, 0.3474, 0.9369], ["O", 0.546, 0.8147, 0.6444], ["Ta", 0.5536, 0.7127, 0.0107], ["O", 0.5936, 0.1671, 0.3311], ["O", 0.6267, 0.373, 0.445], ["O", 0.9021, 0.6039, 0.0713], ["O", 0.8908, 0.9248, 0.1093], ["Ta", 0.6573, 0.0905, 0.7259], ["O", 0.8936, 0.8114, 0.6244], ["O", 0.9928, 0.4088, 0.9563], ["O", 0.2921, 0.8099, 0.0824], ["Ta", 0.6055, 0.9797, 0.01], ["O", 0.6282, 0.4698, 0.6712], ["Ta", 0.7986, 0.5005, 0.677], ["O", 0.6546, 0.577, 0.0341], ["Ta", 0.2267, 0.3165, 0.5254], ["Ta", 0.0436, 0.8715, 0.6536], ["O", 0.6618, 0.0145, 0.5523], ["O", 0.1379, 0.5757, 1.0], ["O", 0.0891, 0.9545, 0.5185], ["O", 0.981, 0.6501, 0.3629], ["O", 0.9876, 0.7554, 0.9109], ["O", 0.1156, 0.9649, 0.9841], ["O", 0.6969, 0.0365, 0.1349], ["Ta", 0.5067, 0.3602, 0.6026], ["Ta", 0.3208, 0.9496, 0.0102], ["O", 0.6779, 0.8282, 0.9903], ["O", 0.3024, 0.9288, 0.6], ["O", 0.1877, 0.6097, 0.5246], ["Ta", 0.856, 0.0914, 0.164], ["O", 0.4875, 0.421, 0.9395], ["O", 0.2629, 0.0775, 0.1048], ["O", 0.8404, 0.5858, 0.8194], ["Ta", 0.6891, 0.3142, 0.3104], ["Ta", 0.1676, 0.1264, 0.2302], ["Ta", 0.1232, 0.5667, 0.372], ["Ta", 0.9767, 0.5816, 0.9093], ["O", 0.3166, 0.5228, 0.8137], ["O", 0.4632, 0.0099, 0.085], ["Ta", 0.6271, 0.7489, 0.3326], ["O", 0.8014, 0.1596, 0.783], ["O", 0.8076, 0.4314, 0.2636], ["O", 0.0523, 0.4966, 0.2249], ["O", 0.7591, 0.6698, 0.2664], ["O", 0.6163, 0.0941, 0.8959], ["Ta", 0.5304, 0.6388, 0.6688], ["Ta", 0.5553, 0.0415, 0.4242], ["O", 0.5329, 0.6276, 0.8365], ["O", 0.3852, 0.329, 0.4837], ["O", 0.4092, 0.3222, 0.7242], ["O", 0.43, 0.5254, 0.6017], ["O", 0.884, 0.3683, 0.7381], ["O", 0.5435, 0.7393, 0.172], ["Ta", 0.1576, 0.3922, 0.0335], ["O", 0.5453, 0.9075, 0.3349], ["Ta", 0.2477, 0.6393, 0.1123], ["O", 0.3969, 0.6305, 0.0139], ["O", 0.2477, 0.634, 0.2811], ["O", 0.0319, 0.1785, 0.8751], ["O", 0.7316, 0.9373, 0.7409], ["O", 0.8717, 0.1868, 0.0392], ["O", 0.2337, 0.3351, 0.9066], ["O", 0.6082, 0.2252, 0.6357], ["O", 0.5587, 0.6626, 0.4448], ["O", 0.4054, 0.0759, 0.4714], ["O", 0.08, 0.5676, 0.7762], ["Ta", 0.8943, 0.5698, 0.2324], ["Ta", 0.6236, 0.4168, 0.0206], ["Be", 0.2965, 0.3826, 0.7874], ["O", 0.7058, 0.6716, 0.6509], ["O", 0.7334, 0.8295, 0.441], ["O", 0.8119, 0.1927, 0.2894], ["O", 0.0324, 0.9796, 0.7687], ["O", 0.1275, 0.4069, 0.4282], ["O", 0.2787, 0.4695, 0.1205], ["O", 0.2114, 0.4133, 0.6601], ["Ta", 0.2348, 0.0383, 0.4816], ["Ta", 0.0176, 0.8456, 0.0438], ["O", 0.1961, 0.1669, 0.5925], ["Ta", 0.8944, 0.2657, 0.8731], ["O", 0.8711, 0.5192, 0.5434], ["O", 0.1501, 0.7598, 0.703], ["O", 0.0144, 0.0713, 0.2295], ["O", 0.1341, 0.2686, 0.1435], ["O", 0.2087, 0.1948, 0.3794], ["O", 0.2241, 0.9867, 0.3246], ["O", 0.0955, 0.7468, 0.144]]}, "structure_after_r2scan": {"lattice_angstrom": [[10.94, 0.382, 0.174], [0.382, 11.588, 0.167], [0.174, 0.167, 10.911]], "sites_fractional": [["O", 0.2843, 0.9959, 0.859], ["Ta", 0.4168, 0.9001, 0.747], ["Be", 0.424, 0.5429, 0.9019], ["Be", 0.1331, 0.0523, 0.8783], ["O", 0.3734, 0.7229, 0.6882], ["O", 0.5738, 0.3215, 0.1587], ["O", 0.4313, 0.8308, 0.9122], ["Ta", 0.74, 0.8284, 0.5887], ["O", 0.5204, 0.0199, 0.7482], ["Ta", 0.2414, 0.6075, 0.6753], ["O", 0.7521, 0.3433, 0.922], ["O", 0.5677, 0.8177, 0.6674], ["Ta", 0.5445, 0.7074, 0.0064], ["O", 0.5846, 0.18, 0.348], ["O", 0.6285, 0.3925, 0.4361], ["O", 0.8853, 0.6281, 0.0527], ["O", 0.8642, 0.9453, 0.0604], ["Ta", 0.6901, 0.0828, 0.7223], ["O", 0.9102, 0.7799, 0.5943], ["O", 0.9901, 0.4123, 0.9466], ["O", 0.2921, 0.8097, 0.1111], ["Ta", 0.6594, 0.9727, 0.0328], ["O", 0.646, 0.4689, 0.6574], ["Ta", 0.8203, 0.5012, 0.65], ["O", 0.6522, 0.577, 0.0389], ["Ta", 0.2282, 0.3169, 0.5323], ["Ta", 0.0146, 0.8625, 0.6924], ["O", 0.6654, 0.0042, 0.5486], ["O", 0.1251, 0.5704, 0.0009], ["O", 0.0648, 0.9772, 0.58], ["O", 0.9386, 0.6619, 0.3212], ["O", 0.9692, 0.7642, 0.8675], ["O", 0.1321, 0.9842, 0.024], ["O", 0.7014, 0.0426, 0.1832], ["Ta", 0.5201, 0.3582, 0.6054], ["Ta", 0.3224, 0.9454, 0.0293], ["O", 0.6711, 0.8183, 0.9803], ["O", 0.3036, 0.9342, 0.6246], ["O", 0.1688, 0.6097, 0.5178], ["Ta", 0.8616, 0.1031, 0.1713], ["O", 0.5, 0.4294, 0.9419], ["O", 0.303, 0.0663, 0.149], ["O", 0.8366, 0.5731, 0.8011], ["Ta", 0.6735, 0.3146, 0.2985], ["Ta", 0.1671, 0.1121, 0.2461], ["Ta", 0.0673, 0.5623, 0.3895], ["Ta", 0.9771, 0.5863, 0.8952], ["O", 0.3151, 0.5296, 0.8187], ["O", 0.4935, 0.9823, 0.0568], ["Ta", 0.5961, 0.7518, 0.3354], ["O", 0.8287, 0.1619, 0.7653], ["O", 0.7651, 0.4266, 0.1936], ["O", 0.0099, 0.4755, 0.2325], ["O", 0.7113, 0.6352, 0.2874], ["O", 0.6724, 0.0742, 0.9032], ["Ta", 0.5359, 0.6385, 0.6561], ["Ta", 0.5493, 0.0424, 0.4223], ["O", 0.5375, 0.6277, 0.8328], ["O", 0.3955, 0.3229, 0.4915], ["O", 0.4261, 0.3293, 0.7398], ["O", 0.4269, 0.5271, 0.6041], ["O", 0.9039, 0.3667, 0.7129], ["O", 0.5253, 0.7424, 0.1737], ["Ta", 0.1499, 0.3909, 0.0523], ["O", 0.5283, 0.9172, 0.3257], ["Ta", 0.2275, 0.6447, 0.1144], ["O", 0.389, 0.6256, 0.0214], ["O", 0.1903, 0.6344, 0.2814], ["O", 0.0633, 0.1773, 0.8615], ["O", 0.7974, 0.9372, 0.7125], ["O", 0.8853, 0.1882, 0.0325], ["O", 0.2409, 0.3415, 0.9222], ["O", 0.6238, 0.2166, 0.6309], ["O", 0.5197, 0.691, 0.4687], ["O", 0.3992, 0.0761, 0.4875], ["O", 0.0849, 0.5777, 0.7616], ["Ta", 0.8602, 0.5664, 0.2072], ["Ta", 0.6379, 0.4139, 0.0264], ["Be", 0.3022, 0.3919, 0.7984], ["O", 0.7168, 0.663, 0.6176], ["O", 0.7273, 0.8251, 0.419], ["O", 0.8201, 0.2123, 0.2931], ["O", 0.0384, 0.9609, 0.8318], ["O", 0.1264, 0.4043, 0.4264], ["O", 0.2618, 0.4704, 0.1381], ["O", 0.2204, 0.417, 0.6635], ["Ta", 0.2172, 0.0404, 0.5172], ["Ta", 0.0083, 0.8751, 0.992], ["O", 0.1892, 0.1785, 0.6168], ["Ta", 0.917, 0.265, 0.8614], ["O", 0.9229, 0.5257, 0.5158], ["O", 0.1521, 0.767, 0.694], ["O", 0.0089, 0.0486, 0.2405], ["O", 0.1273, 0.2515, 0.1498], ["O", 0.1993, 0.1878, 0.3912], ["O", 0.2051, 0.9772, 0.3628], ["O", 0.0814, 0.7611, 0.0897]]}, "run_times": ["r²SCAN and HSE06 on the channel's crystal in our DFT code (4 atoms): 11 s on 16 vCPUs (Intel Xeon).", "melt, quench and vibrations of the glass with PET-MAD, 6 runs (97 atoms): 1,395 to 1,918 s each on 4 vCPUs (AMD EPYC).", "r²SCAN relaxation of the glass in our DFT code, 6 runs (97 atoms): 263 to 558 s each on 16 vCPUs (AMD EPYC, Intel Xeon).", "levels of the glass in our DFT code, once with HSE06 and twice with dielectric-dependent PBE0, 6 runs (97 atoms): 185 to 330 s each on 16 vCPUs (AMD EPYC).", "melt and quench of the insulator on the channel with PET-MAD, 10 runs (281 atoms): 1,075 to 1,841 s each on 16 vCPUs (AMD EPYC).", "r²SCAN relaxation of the stack in our DFT code, 10 runs (371 atoms): 356 to 1,646 s each on 16 vCPUs (Intel Xeon)."]}